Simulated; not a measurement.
{"step": "ScBr* → Sc* + Br*", "face": "Al₃Sc(111)", "about": "Part of a network of reactions for the thermal atomic layer deposition of Al3Sc on itself. The slab was cut from the crystal at rev-vdW-DF2's lattice (a = 4.094 Å), and is 7.3 Å thick, with its lowest 50% of atoms held and Al and Sc outermost. In rev-vdW-DF2 it had the lowest surface energy of 9 endings of 5 low-index faces that aren't polar, each in its smallest cell, at chemical potentials midway between those of the film's equilibria with its two neighbouring solids. In rev-vdW-DF2's tests of this slab with Cl, CO and an adatom, a finer k-mesh than the energies' moved an energy of adsorption by up to 0.03 eV (2.3%), a wider cell (where the site was the same) by 0.04 eV (2.8%), and more held layers by 0.11 eV (7.6%), where the percentages are of those energies' mean size.", "method": "Plane-wave PAW DFT in our DFT code. rev-vdW-DF2 made the structures and vibrations, from starts that learned potentials proposed, and r²SCAN+rVV10, optB88-vdW and RPBE are single points on those structures. optB88-vdW is close kin to rev-vdW-DF2, so their agreement shows little, and RPBE has no dispersion, so it binds large fragments too weakly. A star marks what is adsorbed. Each fragment is alone in its cell on a clean face, where a film that grows is crowded and rough. Energies are electronic, with no zero-point energy unless they say so. The slab is Al48Sc16, with its lowest 32 atoms held, in a cell of 1.16 nm² by 22.5 Å, with a dipole correction. Its k-mesh is 2×2 shifted for structures and 3×3 shifted for energies, which are extrapolated from a Gaussian smearing of 0.2 eV. Each energy had a search for lower electronic states. rev-vdW-DF2's also tested for a magnet, and the other methods have spin only where it found one. Wavenumbers are with the slab held still, so by the reduced mass the stretch of a bond to one of its atoms is too low, by up to about half where that atom is much the lighter. Reactants and products are each at their lowest found, and apart, from runs that aren't among those timed here. Atoms count as bonded within 1.22 times the sum of their covalent radii plus 0.1 Å, and hollows of different stacking aren't told apart.", "search": "The learned potential PET-MAD began 18 scans and 40 guesses with the bonds half made, and refined the lowest, which it also tried at 24 other places. Another learned potential climbed from 32 copies of the lowest tops. DFT tried 2 of the lowest paths, and a lower one may exist. Moves between sites and conformers are taken to be faster than the step. One calculator jumped between all these structures, which is the likely cause of any warning on its trajectory's energy.", "known_errors": ["Against 15 barriers of small molecules on Ru, Rh, Ir and NiAl, derived from measurements (three are those of functionals that match molecular beams, one of them RPBE), the mean absolute error was 0.41 eV (46% of the mean size) in rev-vdW-DF2, 0.50 (55%) in r²SCAN+rVV10, 0.35 (39%) in optB88-vdW and 0.16 (18%) in RPBE. On average rev-vdW-DF2 put the 7 from the gas 0.56 eV (77%) too low, the 5 splittings on the surface 0.29 eV (31%) too low and the 3 recombinations 0.28 eV (22%) too high. In rev-vdW-DF2, 29 differences between them of over 0.2 eV (0.87 on average) were 58% off, and 86% had the right sign. So rev-vdW-DF2 missed our pass mark (0.2 eV and 25%, with differences under 50% off and 85% right in sign). RPBE met it. Trends between faces are barely tested. No measured case had a halogen, a precursor or a large ligand, or was on Mo or a silicide.", "In all 26 whole reactions that were checked against tabulated enthalpies (of metal halides, carbonyls and RuO₄), all four methods put the way from the gaseous precursor to the film too far uphill, by a mean 1.6 to 1.9 eV a molecule (47% to 57% of the mean size). Their spread doesn't show this error, and how it's shared among the steps is unknown.", "A random 162 steps were searched again on PET-MAD alone, about three times as hard and from another seed. In rev-vdW-DF2 its top was over 0.1 eV lower (about 14% of a typical barrier) in 24, and that much higher in 11. Only 10 of the lower ones were converged saddles that lead to the products, and those were at most 0.5 eV lower.", "As a test of the program alone, VASP made r²SCAN+rVV10 single points on the same structures for 1099 steps of smaller fragments without spin. Its barriers differed from our DFT code's by a mean 0.004 eV (0.6% of their mean size), and by at most 0.03."], "outcome": "The top is a saddle that was converged on DFT's forces, with a negative curvature along its mode. DFT relaxations from its two sides gave the structures before and after it. Those could stop at 0.05 eV/Å, so either may be a shelf and no true minimum.", "top_above_the_reactants_eV": {"rev-vdW-DF2": 1.0, "r²SCAN+rVV10": 1.15, "optB88-vdW": 1.01, "RPBE": 1.06, "range": "0.15 eV, 14% of their mean size (0.15 eV without RPBE)"}, "reaction_energy_eV": {"rev-vdW-DF2": 0.92, "r²SCAN+rVV10": 1.03, "optB88-vdW": 0.96, "RPBE": 1.0, "range": "0.11 eV, 11% of their mean size (0.11 eV without RPBE)", "signs": "agree"}, "rates": {"about": "By transition-state theory, at kT/h over the highest in free energy of the top and the two sides, with no tunnelling, diffusion or count of equivalent paths. Where two fragments meet, a constant is per site, and is to be multiplied by both coverages. The adsorbate's atoms vibrate harmonically on a rigid slab, with imaginary modes and those under 50 cm⁻¹ raised to that, which understates the entropy of what is loosely bound.", "°C": [200, 300, 400], "forward": {"rev-vdW-DF2_zero_point_change_to_the_top_eV": -0.01, "rev-vdW-DF2_prefactor_over_the_top_at_300_°C_per_s": "2.4e+12", "log10_rate_constant_per_s": {"rev-vdW-DF2": [1.8, 3.7, 5.0], "r²SCAN+rVV10": [0.3, 2.4, 3.9], "optB88-vdW": [1.7, 3.5, 4.9], "RPBE": [1.2, 3.1, 4.5], "range": [1.5, 1.3, 1.1], "range_without_RPBE": [1.5, 1.3, 1.1]}}, "backward": {"rev-vdW-DF2_zero_point_change_to_the_top_eV": 0.0, "rev-vdW-DF2_prefactor_over_the_top_at_300_°C_per_s": "1.9e+12", "log10_rate_constant_per_s": {"rev-vdW-DF2": [11.4, 11.6, 11.7], "r²SCAN+rVV10": [11.0, 11.3, 11.4], "optB88-vdW": [11.7, 11.8, 11.9], "RPBE": [11.7, 11.8, 11.9], "range": [0.7, 0.5, 0.5], "range_without_RPBE": [0.7, 0.5, 0.5]}}}, "in_rev-vdW-DF2": {"apart": {"ScBr*": "Sc to 3 Al and 1 Sc; Br to 1 Sc", "Sc*": "Sc to 3 Al", "Br*": "Br to 2 Al and 1 Sc"}, "along_the_path": {"before": {"eV_against_the_top_on_the_structures_mesh": -1.02, "parting_Sc1–Br2_Å": 2.55, "bonded": "Sc to 3 Al and 1 Sc; Br to 1 Sc"}, "top": {"eV_against_the_top_on_the_structures_mesh": 0.0, "parting_Sc1–Br2_Å": 4.33, "bonded": "Sc to 3 Al; Br to 1 Sc"}, "after": {"eV_against_the_top_on_the_structures_mesh": -0.01, "parting_Sc1–Br2_Å": 4.81, "bonded": "Sc to 3 Al; Br to 2 Al and 1 Sc"}}, "at_the_top": {"bonds_to_the_slab_Å": {"Sc1–Al(s)": [2.7, 2.71, 2.78], "Br2–Sc(s)": [2.61]}, "bader_charge_e": 0.28, "bader_charges_e": {"Sc1": 0.98, "Br2": -0.7}, "work_function_eV": {"clean": 4.43, "with_it": 3.75}, "d_band_centre_of_the_bonded_atoms_when_clean_eV": 1.95, "largest_move_of_a_slab_atom_Å": 0.2, "wavenumbers_cm-1": "35i 22 99 117 141 225", "structure_Å": "Sc1 0.00 0.00 1.95; Br2 -3.73 2.17 2.32; Al(s) 0.15 1.70 -0.14; Al(s) 1.66 -0.97 -0.05; Al(s) -1.40 -0.99 -0.14; Sc(s) -2.73 1.57 -0.01"}}, "run_times": ["a search for a fragment's poses with the learned potential PET-MAD (66 atoms): 123 s on 16 vCPUs (AMD EPYC).", "a search for a step's saddles with the learned potential PET-MAD (66 atoms): 930 s on 16 vCPUs (AMD EPYC).", "rev-vdW-DF2 search for a saddle and its ends in our DFT code, with the learned potential PET-MAD choosing the steps (66 atoms): 402 s on 16 vCPUs (AMD EPYC).", "rev-vdW-DF2 relaxation of a slab in our DFT code (64 atoms): 17 s on 16 vCPUs (AMD EPYC).", "rev-vdW-DF2 single point on a slab in our DFT code, with a search for lower electronic states, 3 runs (64 to 66 atoms): 12 to 184 s each on 16 vCPUs (AMD EPYC).", "r²SCAN+rVV10 single point on a slab in our DFT code, with a search for lower electronic states, 2 runs (64 to 66 atoms): 69 to 107 s each on 16 vCPUs (AMD EPYC).", "optB88-vdW single point on a slab in our DFT code, with a search for lower electronic states, 2 runs (64 to 66 atoms): 29 to 36 s each on 16 vCPUs (AMD EPYC).", "RPBE single point on a slab in our DFT code, with a search for lower electronic states, 2 runs (64 to 66 atoms): 18 to 25 s each on 16 vCPUs (AMD EPYC).", "searches for saddles and their ends with a learned potential, and not DFT (66 atoms): 13 s on one shared H100.", "rev-vdW-DF2 force constants of an adsorbate by finite differences in our DFT code (66 atoms): 120 s on 16 vCPUs (AMD EPYC)."]}